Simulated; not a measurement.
{"formula": "Ca4PtO6", "space_group": "R-3c", "property": "vacancy", "of": {"defect": "O vacancy", "charge": 0}, "method": {"name": "r²SCAN supercell, relaxed in a fixed cell", "program": "dft", "known_error": "In 25 pure metals the vacancy's energy was 0.3 eV from the measured one on average and up to 1.1 eV off, and O's in twelve oxides 0.8 eV and up to 1.9; no alloy or metallic compound was checked, and of magnetic compounds only two oxides, whose O vacancies were 0.3 and 0.9 eV too high."}, "notes": ["It is in a supercell of 88 atoms that repeats every 11.2 Å.", "In the compound the chemical potential of O is at most its element's, and wherever it is lower, the vacancy costs less by as much.", "Only the neutral defect was calculated, though in a crystal with a gap a charged one may cost less.", "The values leave out spin–orbit coupling.", "The remaining notes are on the crystal's structure and ground state.", "In our tests on compounds of Rh, Ir, Pd, Pt or Au with oxygen or a halogen, the gap in r²SCAN was typically 30 to 50% narrower than HSE06's, which may itself be too wide."], "caution": "Some of these results are doubtful; see the notes after them.", "values": {"formation_energy_with_its_atom_put_in_its_element_eV": 3.36, "the_same_with_no_atom_moved_eV": 4.55, "element_as": "O₂ molecules", "change_of_net_moment_muB": 0.0}, "structure": {"cell": {"a": 9.317, "c": 11.209}, "sites": [["Ca", "6a", 0, 0, 0.25], ["Ca", "18e", 0.3635, 0, 0.25], ["Pt", "6b", 0, 0, 0], ["O", "36f", 0.0334, 0.1923, 0.3951]], "relaxed_in": "r²SCAN", "starting_structure": "a measured one from the Crystallography Open Database"}, "ground_state": {"method": "r²SCAN", "program": "dft", "energy_above_hull_meV_per_atom": 5, "magnetic_order": "none"}, "notes_on_the_results": {"notes": ["Relaxing moves the nearest atoms: 1 Pt by 0.25 Å inwards; 2 Ca by 0.06 to 0.20 Å outwards.", "The crystal's gap in r²SCAN is 2.86 eV, and the vacancy leaves no level deep in it, and no free electrons or holes. Its filled levels lie up to about 0.2 eV above the valence band, so any electrons that it frees lie there or lower.", "One O lies 6.5 Å away, about as far as the supercell reaches, yet its bond to one Ca, which is 4.7 Å from the defect, goes from 2.40 to 2.52 Å. So the distortion may be that of the defect and its copies together, and a lone one's may differ. A learned potential (PET-OMat) gave DFT its first guess, and found no other low minimum by pushing the atoms around this vacancy."]}, "run_times": {"this_property": ["The learned potential PET-OMat, relaxations of a supercell with a vacancy (87 atoms, 1 defect position): 51 s on 16 vCPUs (AMD EPYC).", "r²SCAN relaxation in a fixed cell, 2 runs (4 k-points): 39 s (87 atoms, 6 steps) and 59 s (88 atoms, 5 steps) on 16 vCPUs (Intel Xeon).", "r²SCAN single point, 4 runs (87 atoms): from 25 s (4 k-points) to 2.2 min (3×3×3 k-mesh) on 16 vCPUs, summing to 3.9 min.", "r²SCAN single point, 2 runs (22 atoms): 8 s (16 k-points) and 15 s (108 k-points) on 4 vCPUs (Intel Xeon).", "Together these used 1.7 vCPU-hours.", "Its runs, timed or not, include those on the perfect crystal, but not any shared ones behind its element's energy."]}}